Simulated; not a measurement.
{"material": "AlN with Mg on 16.7% of the cation sites and Si on 16.7% of the cation sites, as a (0001) film at 0% biaxial strain", "wanted": "its permittivity, stiffness and piezoelectric constants", "series": ["AlN with 8 Mg on cation sites and 8 X on cation sites, in a cell of 48 formula units, as a film at 0% strain: the element X changes", "AlN with n Mg on cation sites and n Si on cation sites, in a cell of 48 formula units, as a film at 0% strain: the number n changes", "AlN with 8 X on cation sites and 8 Si on cation sites, in a cell of 48 formula units, as a film at 0% strain: the element X changes", "AlN with 8 Mg on cation sites and 8 Si on cation sites, in a cell of 48 formula units, as a film: the strain changes"], "method": "Plane-wave PAW DFT in our DFT code, at 0 K, in a neutral periodic cell of 48 formula units, Al32Mg8Si8N48, with a smooth cutoff centred at 570 eV (510 in HSE06). Structures were searched with the learned potential PET-MAD, and relaxed on the forces of r²SCAN+rVV10. The cations are in one fixed quasi-random arrangement. The film is a bulk cell with no surfaces, whose plane is held at this strain from the same composition's stress-free wurtzite phase (positive is tensile). Its height is free. Values in r²SCAN, PBEsol and LDA are each relaxed again in that functional, on its own lattice. Gaps are between the last filled and the first empty level on four k-points that include Γ, after a search for lower electronic states, and HSE06's are on the r²SCAN+rVV10 structures. Optical permittivities and Born charges are by perturbation theory, on k-points that our DFT code refines. The ions' harmonic response, the stiffness and the Berry phases are by finite differences on the k-point (¼, ¼, ¼).", "definitions": "Permittivities are relative and at fixed strain, stiffnesses are at fixed field, and piezoelectric constants are the proper ones. All are those of one domain, with no part from moving walls, hopping defects or a change of phase. Axis 3 is c, from a cation to the anion that it bonds along c, and the tensors are averaged about it. d33f = e33/C33 and e31f = e31 − e33·C13/C33 are a clamped film's, kt² = e33²/(e33² + ε₀·ε33·C33), and the sound speed is the longitudinal one at open circuit. Stiffnesses are the slopes of the stress in the strained state, and C13 is that of σ3. The effective polar frequency is that at which one vibration with all the Born charges' strength would give the ions' part of the permittivity. The shifts are means along axis 3, for a field or a strain along it, and linearity is tested only there. Coordinations are Hoppe's effective ones.", "known_errors": ["Mean errors of r²SCAN+rVV10 against measurements at room temperature, with marks that were set beforehand: undoped wurtzites' stiffness, 5% on 15 values (mark 10%); undoped wurtzites' piezoelectric constants, 17% on 6 values (mark 20%); undoped wurtzites' static permittivity, 8% on 5 values (mark 15%); AlScN's stiffness, 5% on 14 values (mark 10%) and 8% on 6 changes with doping (mark 50%); AlScN's piezoelectric constants e, 10% on 11 values (mark 20%) and 22% on 2 changes with doping (mark 50%); AlScN's piezoelectric constants d, 13% on 7 values (mark 30%); d33 in wurtzite alloys other than AlScN, 57% on 4 values (mark 30%), which misses; their gain in d33, 37% on 6 changes with doping (mark 50%); AlN alloys' coupling, 36% on 7 values (mark 30%) and 65% on 2 changes with doping (mark 50%), which misses; AlN alloys' sound speed, 6% on 5 values (mark 7%) and 20% on 3 changes with doping (mark 50%); AlN alloys' static permittivity, 19% on 8 values (mark 20%); wurtzites' optical permittivity, 12% on 11 values (mark 10%) and 37% on 5 changes with doping (mark 50%), which misses.", "For AlN and its alloys alone, the sizes were off by these amounts: static permittivity −35 to +15% (9 values); constants e −13 to +24% (14 values); constants d −22 to +28% (9 values); coupling −4 to +94% (7 values); stiffness −16 to +14% (19 values); optical permittivity −6 to −3% (3 values).", "Most alloys' measured values are films' or resonators', and laboratories differ by up to about half, so that error may not all be the method's. Strained films, GaN's piezoelectric constants and hosts other than AlN, GaN and ZnO weren't checked against measurements.", "Against denser k-meshes, in three alloys, the semilocal permittivities, stiffnesses and e33 moved by 0.2% at most, and the shears' e by under 2%.", "In 8 polar cells VASP, along our DFT code's patterns of shifts, differed on average by 12.6% in the ions' part of ε33, 1.2% in e33 and 0.3% in C33.", "In 12 nitride alloys, the standard deviation between two or three quasi-random arrangements was 0 to 8% in e33, 1 to 12% in d33f and 0 to 5% in ε33."], "phases": {"wurtzite": {"static_permittivity_33": {"r²SCAN+rVV10": 9.37, "r²SCAN": 9.41, "PBEsol": 10.06, "LDA": 9.78}, "static_permittivity_11": {"r²SCAN+rVV10": 8.08, "r²SCAN": 8.11, "PBEsol": 8.63, "LDA": 8.41}, "optical_permittivity_33": {"r²SCAN+rVV10": 4.42, "r²SCAN": 4.4, "PBEsol": 4.83, "LDA": 4.73}, "optical_permittivity_11": {"r²SCAN+rVV10": 4.24, "r²SCAN": 4.22, "PBEsol": 4.6, "LDA": 4.51}, "e33_C_per_m2": {"r²SCAN+rVV10": 1.45, "r²SCAN": 1.39, "PBEsol": 1.51, "LDA": 1.59}, "e31_C_per_m2": {"r²SCAN+rVV10": -0.58, "r²SCAN": -0.56, "PBEsol": -0.61, "LDA": -0.64}, "e15_C_per_m2": {"r²SCAN+rVV10": -0.31, "r²SCAN": -0.29, "PBEsol": -0.34, "LDA": -0.36}, "d33f_pm_per_V": {"r²SCAN+rVV10": 4.16, "r²SCAN": 4.01, "PBEsol": 4.72, "LDA": 4.71}, "e31f_C_per_m2": {"r²SCAN+rVV10": -1.02, "r²SCAN": -0.97, "PBEsol": -1.1, "LDA": -1.16}, "thickness_coupling_kt2_percent": {"r²SCAN+rVV10": 6.8, "r²SCAN": 6.3, "PBEsol": 7.4, "LDA": 7.9}, "C33_GPa": {"r²SCAN+rVV10": 348, "r²SCAN": 347, "PBEsol": 321, "LDA": 336}, "C11_GPa": {"r²SCAN+rVV10": 375, "r²SCAN": 374, "PBEsol": 347, "LDA": 365}, "C12_GPa": {"r²SCAN+rVV10": 133, "r²SCAN": 130, "PBEsol": 129, "LDA": 136}, "C13_GPa": {"r²SCAN+rVV10": 105, "r²SCAN": 103, "PBEsol": 104, "LDA": 110}, "C44_GPa": {"r²SCAN+rVV10": 114, "r²SCAN": 114, "PBEsol": 103, "LDA": 107}, "sound_speed_along_c_km_per_s": {"r²SCAN+rVV10": 10.75, "r²SCAN": 10.73, "PBEsol": 10.4, "LDA": 10.55}, "gap_eV": {"r²SCAN+rVV10": 3.49, "r²SCAN": 3.5, "PBEsol": 2.83, "LDA": 3.07, "HSE06": 4.29}, "lattice_constants_A": {"r²SCAN+rVV10": [3.116, 4.983], "r²SCAN": [3.12, 4.99], "PBEsol": [3.126, 4.994], "LDA": [3.1, 4.954]}, "what_explains_them_in_r²SCAN+rVV10": {"c_over_a": 1.599, "mean_u": 0.3819, "least_and_most_buckling_of_a_column_A": [0.43, 0.71], "volume_per_cation_site_A3": 20.95, "density_g_per_cm3": 3.228, "by_element": {"Al": {"coordination": 3.9, "bond_A": 1.884, "bader_charge_e": 2.5, "born_charge_11_33_e": [2.55, 2.7], "shift_against_N_pm_per_MV_per_cm": 0.22, "shift_against_N_pm_per_percent_of_strain": 0.9}, "Mg": {"coordination": 3.9, "bond_A": 2.029, "bader_charge_e": 1.69, "born_charge_11_33_e": [1.83, 1.97], "shift_against_N_pm_per_MV_per_cm": 0.25, "shift_against_N_pm_per_percent_of_strain": 1.41}, "Si": {"coordination": 3.9, "bond_A": 1.769, "bader_charge_e": 3.15, "born_charge_11_33_e": [3.09, 3.17], "shift_against_N_pm_per_MV_per_cm": 0.17, "shift_against_N_pm_per_percent_of_strain": 0.61}, "N": {"coordination": 3.7, "bond_A": 1.87, "bader_charge_e": -2.47, "born_charge_11_33_e": [-2.52, -2.66]}}, "mean_stress_in_the_plane_GPa": 0.0, "effective_polar_frequency_11_33_per_cm": [654, 606], "ions'_part_of_the_permittivity_33": {"linear": 4.95, "between fields of ±1 MV/cm": 4.95}, "with_the_ions_clamped": {"e33_C_per_m2": -0.42, "C33_GPa": 466}, "ions'_part_of_e33_C_per_m2": {"linear": 1.86, "between strains of ±0.5%": 1.86}}}}, "changes": {"from": "AlN with Mg on 16.7% of the cation sites and Si on 16.7% of the cation sites, stress-free", "the wurtzite phase's static permittivity along c": {"r²SCAN+rVV10": -0.01, "r²SCAN": 0.0, "PBEsol": 0.0, "LDA": 0.0, "methods_agree_on_the_sign": "too close to tell"}, "the wurtzite phase's e33, in C/m²": {"r²SCAN+rVV10": 0.01, "r²SCAN": 0.0, "PBEsol": 0.0, "LDA": 0.01, "methods_agree_on_the_sign": "too close to tell"}, "the wurtzite phase's d33 with its plane clamped, in pm/V": {"r²SCAN+rVV10": 0.01, "r²SCAN": 0.0, "PBEsol": 0.0, "LDA": 0.0, "methods_agree_on_the_sign": "too close to tell"}, "the wurtzite phase's thickness coupling kt², in %": {"r²SCAN+rVV10": 0.1, "r²SCAN": 0.0, "PBEsol": 0.0, "LDA": 0.0, "methods_agree_on_the_sign": "too close to tell"}, "the wurtzite phase's C33, in GPa": {"r²SCAN+rVV10": 0, "r²SCAN": 0, "PBEsol": 0, "LDA": 0, "methods_agree_on_the_sign": "too close to tell"}}, "r²SCAN+rVV10_structure_of_the_wurtzite_phase": {"cell_A": [[9.349, 0.0, 0.0], [0.0, 10.795, 0.0], [0.0, 0.0, 9.966]], "fractional_positions": {"Al": "0.9978 0.9952 0.9993; 0.1695 0.2480 0.0023; 0.0029 0.1640 0.2498; 0.0004 0.9980 0.5013; 0.1690 0.2508 0.5030; 0.0014 0.1661 0.7494; 0.1645 0.4163 0.7450; 0.9940 0.6668 0.2493; 0.1681 0.9170 0.2491; 0.0034 0.5005 0.5039; 0.9991 0.6663 0.7480; 0.1646 0.9129 0.7491; 0.3310 0.1635 0.2484; 0.4976 0.4190 0.2504; 0.4978 0.2498 0.5020; 0.3320 0.5019 0.0040; 0.5000 0.7461 0.9959; 0.5035 0.9212 0.2528; 0.5052 0.7540 0.5008; 0.5024 0.9128 0.7527; 0.8367 0.2520 0.9973; 0.6659 0.1682 0.2504; 0.6658 0.0022 0.5016; 0.8349 0.2470 0.5012; 0.6640 0.1704 0.7482; 0.8355 0.4171 0.7469; 0.6676 0.4988 0.9994; 0.8285 0.9193 0.2544; 0.6659 0.5001 0.5019; 0.8330 0.7538 0.5034; 0.6684 0.6659 0.7498; 0.8342 0.9206 0.7515", "Mg": "0.1660 0.4134 0.2481; 0.3357 0.9974 0.9909; 0.3347 0.9989 0.5022; 0.3369 0.1655 0.7486; 0.5019 0.4169 0.7484; 0.3349 0.6722 0.7457; 0.6654 0.0040 0.9955; 0.8273 0.7529 0.9947", "Si": "0.0012 0.4994 0.9998; 0.1698 0.7436 0.9997; 0.1577 0.7502 0.4997; 0.4990 0.2563 0.0034; 0.3352 0.6634 0.2502; 0.3270 0.4964 0.5050; 0.8342 0.4177 0.2498; 0.6688 0.6658 0.2559", "N": "0.9982 0.9955 0.1920; 0.1645 0.2396 0.1873; 0.0013 0.1659 0.4391; 0.1718 0.4238 0.4497; 0.0025 0.0013 0.6889; 0.1554 0.2555 0.6896; 0.0026 0.1658 0.9423; 0.1578 0.4218 0.9486; 0.9800 0.5022 0.1801; 0.1747 0.7400 0.1857; 0.0056 0.6668 0.4392; 0.1545 0.8972 0.4357; 0.9986 0.5019 0.6910; 0.1527 0.7508 0.6720; 0.0186 0.6542 0.9463; 0.1532 0.8924 0.9432; 0.3340 0.9950 0.2021; 0.5021 0.2551 0.1860; 0.3328 0.1793 0.4349; 0.4891 0.4286 0.4409; 0.3313 0.9847 0.7056; 0.5110 0.2479 0.6807; 0.3452 0.1857 0.9544; 0.4983 0.4146 0.9610; 0.3416 0.5140 0.1936; 0.5017 0.7361 0.2013; 0.3208 0.6634 0.4343; 0.5128 0.9103 0.4368; 0.3229 0.4988 0.6753; 0.5148 0.7502 0.6816; 0.3237 0.6672 0.9532; 0.5045 0.9007 0.9378; 0.6683 0.0044 0.2007; 0.8336 0.2639 0.1920; 0.6681 0.1724 0.4375; 0.8374 0.4188 0.4273; 0.6687 0.0033 0.6917; 0.8356 0.2517 0.6911; 0.6590 0.1919 0.9429; 0.8457 0.4240 0.9428; 0.6762 0.5039 0.1999; 0.8206 0.7457 0.2055; 0.6684 0.6634 0.4314; 0.8340 0.9173 0.4444; 0.6819 0.5050 0.6842; 0.8356 0.7504 0.6928; 0.6546 0.6546 0.9379; 0.8419 0.9236 0.9332"}}, "run_times": ["one phase's search with PET-MAD, and its r²SCAN+rVV10 relaxations in our DFT code, 2 runs (96 atoms): 197 to 294 s each on 4 vCPUs (AMD EPYC).", "one phase's r²SCAN+rVV10 relaxations in our DFT code as a clamped film, with starts and steps from PET-MAD (96 atoms): 178 s on 8 vCPUs (Intel Xeon).", "r²SCAN+rVV10 relaxations and responses to fields and strains, for 1 phase, in our DFT code (96 atoms): 801 s on 16 vCPUs (AMD EPYC).", "the phases relaxed again in r²SCAN, in our DFT code, with steps from PET-MAD (96 atoms): 60 s on 8 vCPUs (AMD EPYC).", "r²SCAN relaxations and responses to fields and strains, for 1 phase, in our DFT code (96 atoms): 437 s on 16 vCPUs (AMD EPYC).", "the phases relaxed again in PBEsol, in our DFT code, with steps from PET-MAD (96 atoms): 50 s on 8 vCPUs (AMD EPYC).", "PBEsol relaxations and responses to fields and strains, for 1 phase, in our DFT code (96 atoms): 1,081 s on 16 vCPUs (Intel Xeon).", "the phases relaxed again in LDA, in our DFT code, with steps from PET-MAD (96 atoms): 51 s on 8 vCPUs (AMD EPYC).", "LDA relaxations and responses to fields and strains, for 1 phase, in our DFT code (96 atoms): 359 s on 16 vCPUs (Intel Xeon).", "HSE06 single points in our DFT code, with a search for lower electronic states (96 atoms): 11 s on one H100."]}